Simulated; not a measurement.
{"formula": "Sr2Pb2EuCu3O8", "space_group": "P4/mmm", "property": "phonon spectrum", "method": {"name": "harmonic phonons by finite displacements in r²SCAN", "program": "Our DFT code for the forces and phonopy 4.13 for the interpolation, with our own scripts for the force constants and sums", "known_error": "In our tests of r²SCAN, 11 of 136 crystals with a measured structure had an imaginary mode, and in 7 crystals whose lowest mode was at 20i to 73i cm⁻¹, VASP's lay within 9 cm⁻¹ of it."}, "notes": ["The force constants are from frozen waves at 6 distinct wavevectors, on a superlattice that is at least 7 Å across.", "Its magnetic state has less symmetry than its space group, as has any distortion that comes with it, which can split modes, and where it makes two kinds of one named point, the softer is listed.", "The zone's boundary is listed only where a wave doubles the cell.", "r²SCAN can invent an imaginary mode in a magnetic metal: in our test it gave a stable ferromagnet (hcp Co) a large one, in two programs.", "The k-points can move a metal's low modes far: in our tests a denser mesh raised one by half in one metal, and made a large imaginary one real in another.", "The dispersion's lines are in the reciprocal axes of the conventional cell, and run from Γ up to the wave that doubles the primitive cell. A point with * is interpolated, which is least sure for the lowest branches, and can make a real mode imaginary. On a superlattice under 10 Å across, a low mode with * can be off by half or more, as one was in our test of HfVGe. Without the LO–TO splitting, its longitudinal modes may be too low at ζ = 0, and any interpolated point is less sure.", "A negative frequency is an imaginary one.", "The vibrations are calculated without spin–orbit coupling, which can shift them with such heavy atoms.", "The remaining notes are on the crystal's structure and ground state.", "r²SCAN puts Eu's filled 4f levels too high, which narrows the gap of a compound of divalent Eu or closes it, and its volume can be 5% too small. It also binds trivalent Eu too weakly, by about 0.6 eV for each Eu atom beyond its usual error, in our test against measurement. r²SCAN binds monovalent Cu in oxides too weakly against divalent Cu and the metal, by about 0.1 eV for each Cu atom in our test against measurement. So it makes Cu₂O unstable against CuO and Cu, though the real one is stable.", "Beside the open 4f shell of trivalent Ce, Eu or Yb, the gap in r²SCAN usually opens at the 4f levels, and was 4 to 8 times too narrow in our tests on five oxides.", "r²SCAN can choose the wrong magnetic order, or give one to a crystal that really has none."], "caution": "Some of these results are doubtful; see the notes after them.", "structure": {"cell": {"a": 3.817, "c": 15.843}, "sites": [["Sr", "2g", 0, 0, 0.2215], ["Pb", "2h", 0.5, 0.5, 0.3875], ["Eu", "1a", 0, 0, 0], ["Cu", "1b", 0, 0, 0.5], ["Cu", "2h", 0.5, 0.5, 0.1065], ["O", "2g", 0, 0, 0.3838], ["O", "2h", 0.5, 0.5, 0.2516], ["O", "4i", 0, 0.5, 0.0957]], "relaxed_in": "r²SCAN", "starting_structure": "a calculated one from the Materials Project"}, "values": {"has_imaginary_modes": true, "most_imaginary_frequency_cm-1": -159, "most_imaginary_at": "M", "highest_frequency_cm-1": 620, "optical_frequencies_at_gamma_cm-1": [-118, -118, -62, -62, 35, 35, 50, 50, 84, 84, 90, 94, 96, 96, 140, 141, 141, 147, 155, 163, 163, 170, 170, 172, 185, 187, 187, 191, 191, 203, 284, 311, 350, 350, 355, 355, 388, 485, 507, 546, 588, 616, 616, 620, 620], "frequencies_at_zone_boundary_cm-1": {"M": [-159, -159, -116, -116, 65, 65, 80, 80, 83, 99, 106, 123, 123, 123, 123, 131, 134, 145, 145, 151, 155, 157, 159, 162, 162, 197, 199, 199, 224, 224, 268, 268, 292, 292, 311, 311, 319, 319, 426, 443, 459, 462, 463, 470, 530, 577, 596, 601], "A": [-159, -159, -116, -116, 65, 65, 80, 80, 83, 99, 112, 117, 123, 123, 123, 123, 145, 145, 146, 151, 154, 156, 158, 160, 160, 197, 202, 202, 222, 222, 268, 268, 292, 292, 311, 311, 319, 319, 426, 443, 459, 462, 463, 470, 530, 577, 596, 601], "Z": [-118, -118, -62, -62, 14, 14, 27, 27, 51, 52, 55, 55, 82, 82, 97, 97, 111, 134, 141, 141, 151, 156, 166, 166, 166, 167, 167, 189, 189, 190, 190, 191, 203, 284, 350, 350, 355, 355, 355, 359, 487, 506, 546, 588, 616, 616, 620, 620], "X": [26, 32, 73, 78, 86, 86, 88, 92, 102, 106, 106, 109, 116, 121, 126, 141, 150, 168, 169, 182, 184, 184, 189, 208, 209, 210, 242, 242, 253, 283, 287, 289, 291, 301, 318, 330, 336, 339, 375, 408, 450, 462, 532, 532, 536, 582, 599, 605], "R": [26, 32, 79, 79, 80, 86, 86, 93, 105, 106, 109, 109, 116, 117, 130, 136, 150, 164, 172, 182, 183, 184, 189, 208, 210, 210, 242, 245, 260, 270, 287, 291, 299, 300, 314, 330, 338, 339, 373, 408, 449, 462, 532, 532, 536, 582, 599, 605]}, "dispersion_cm-1": {"(ζ, 0, 0)": {"ζ = 0": [-118, -118, -62, -62, 0, 0, 0, 35, 35, 50, 50, 84, 84, 90, 94, 96, 96, 140, 141, 141, 147, 155, 163, 163, 170, 170, 172, 185, 187, 187, 191, 191, 203, 284, 311, 350, 350, 355, 355, 388, 485, 507, 546, 588, 616, 616, 620, 620], "ζ = 1/4*": [-23, 20, 41, 56, 64, 77, 78, 78, 87, 93, 98, 100, 109, 117, 124, 132, 133, 151, 152, 160, 162, 165, 173, 183, 192, 193, 198, 207, 214, 219, 227, 243, 253, 291, 300, 341, 347, 361, 362, 380, 470, 488, 536, 579, 583, 585, 608, 612], "ζ = 1/2": [26, 32, 73, 78, 86, 86, 88, 92, 102, 106, 106, 109, 116, 121, 126, 141, 150, 168, 169, 182, 184, 184, 189, 208, 209, 210, 242, 242, 253, 283, 287, 289, 291, 301, 318, 330, 336, 339, 375, 408, 450, 462, 532, 532, 536, 582, 599, 605]}, "(ζ, ζ, 0)": {"ζ = 0": [-118, -118, -62, -62, 0, 0, 0, 35, 35, 50, 50, 84, 84, 90, 94, 96, 96, 140, 141, 141, 147, 155, 163, 163, 170, 170, 172, 185, 187, 187, 191, 191, 203, 284, 311, 350, 350, 355, 355, 388, 485, 507, 546, 588, 616, 616, 620, 620], "ζ = 1/4*": [21, 41, 51, 54, 60, 83, 93, 93, 95, 104, 106, 108, 111, 121, 124, 134, 140, 144, 148, 151, 165, 171, 183, 199, 210, 211, 217, 220, 223, 236, 244, 248, 253, 291, 292, 301, 308, 338, 396, 419, 460, 476, 533, 546, 549, 582, 602, 607], "ζ = 1/2": [-159, -159, -116, -116, 65, 65, 80, 80, 83, 99, 106, 123, 123, 123, 123, 131, 134, 145, 145, 151, 155, 157, 159, 162, 162, 197, 199, 199, 224, 224, 268, 268, 292, 292, 311, 311, 319, 319, 426, 443, 459, 462, 463, 470, 530, 577, 596, 601]}, "(0, 0, ζ)": {"ζ = 0": [-118, -118, -62, -62, 0, 0, 0, 35, 35, 50, 50, 84, 84, 90, 94, 96, 96, 140, 141, 141, 147, 155, 163, 163, 170, 170, 172, 185, 187, 187, 191, 191, 203, 284, 311, 350, 350, 355, 355, 388, 485, 507, 546, 588, 616, 616, 620, 620], "ζ = 1/4*": [-118, -118, -62, -62, 9, 9, 26, 31, 31, 53, 53, 74, 83, 83, 97, 97, 106, 137, 141, 141, 149, 156, 164, 164, 168, 169, 169, 188, 188, 189, 191, 191, 203, 284, 326, 350, 350, 355, 355, 380, 486, 507, 546, 588, 616, 616, 620, 620], "ζ = 11/24*": [-118, -118, -62, -62, 14, 14, 27, 27, 47, 55, 55, 55, 82, 82, 97, 97, 111, 134, 141, 141, 151, 156, 166, 166, 166, 167, 167, 189, 189, 190, 190, 191, 203, 284, 350, 350, 352, 355, 355, 363, 487, 506, 546, 588, 616, 616, 620, 620], "ζ = 1/2": [-118, -118, -62, -62, 14, 14, 27, 27, 51, 52, 55, 55, 82, 82, 97, 97, 111, 134, 141, 141, 151, 156, 166, 166, 166, 167, 167, 189, 189, 190, 190, 191, 203, 284, 350, 350, 355, 355, 355, 359, 487, 506, 546, 588, 616, 616, 620, 620]}}, "density_of_states": {"bin_width_cm-1": 40, "percent_of_modes": [3, 7, 16, 13, 11, 10, 5, 7, 4, 2, 2, 4, 2, 4, 4, 4], "percent_imaginary": 2.4}, "mean_frequency_cm-1": null, "zero_point_energy_meV_per_atom": null, "vibrational_entropy_J_per_K_mol_atoms": null, "isochoric_heat_capacity_J_per_K_mol_atoms": null}, "ground_state": {"method": "r²SCAN", "program": "our DFT code", "energy_above_hull_meV_per_atom": 7, "magnetic_order": "antiferromagnetic"}, "notes_on_the_results": {"notes": ["With so small a gap the electrons are smeared by 0.15 eV, as a metal's are, which can put some of them across it.", "The band gap in r²SCAN is too small for Born charges, so the LO–TO splitting is left out near Γ, and the top of each band of modes may be too low. So may the highest frequency, and any gap between the bands may be too wide or not be real.", "There are imaginary modes at 4 of the 6 wavevectors that were calculated. The lowest calculated mode is 159i cm⁻¹ at M. It has 90% of its kinetic energy on O, and moves the atoms mostly perpendicular to c. O moves furthest. So the crystal, as calculated, would distort at 0 K, unless zero-point motion prevents it. Heat can make such a structure stable, which harmonic phonons can't show.", "The sums over the modes don't count as values, since they need every mode to be real. With every imaginary mode, which is 2.4% of all, taken as a real one of the same size, the sums over the zone give a mean frequency of 239 cm⁻¹, a zero-point energy of 44.5 meV per atom, and at 298 K an entropy of 29.7 and a heat capacity of 21.7 J/(K·mol of atoms).", "It's calculated as a metal, without LO–TO splitting, so if the real crystal has a gap, the top of each band of modes may be too low.", "The forces are those of its calculated antiferromagnetic order at 0 K.", "The remaining notes are on the crystal's structure and ground state.", "Its Eu has a moment of about 6 μB, which marks it as trivalent, or nearly so. The real trivalent ion has no moment in its ground state, since its orbital moment, which is left out here, cancels its spin. r²SCAN also puts its one empty majority-spin 4f level at or just above the Fermi level, which closes any real gap or makes it far too narrow.", "The ground state's band edges weren't searched for again with spin–orbit coupling, so its gap with that may be too wide."]}, "run_times": {"this_property": ["Our DFT code, r²SCAN single point, 70 runs (spin-polarised): from 82 s (32 atoms, 128 k-points) to 7.0 min (64 atoms, 64 k-points) on 16 vCPUs (AMD EPYC), summing to 4.9 h.", "phonopy, phonon spectrum and thermal properties from given force constants (16 atoms): 2 s on 4 vCPUs (AMD EPYC).", "phonopy, phonon density of states from given force constants (16 atoms): 1 s on 4 vCPUs (AMD EPYC).", "phonopy, phonon dispersion from given force constants (16 atoms): 1 s on 4 vCPUs (AMD EPYC).", "Together these used 78 vCPU-hours."]}}